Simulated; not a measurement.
{"formula": "La3VO6", "space_group": "Cmc2_1", "property": "relaxed structure and formation energy", "method": {"name": "r²SCAN+U (U = 1 eV on V)", "program": "dft", "known_error": "On oxides and halides with a U in our tests, it missed measured formation enthalpies by 0.03 eV per atom and volumes by 1% on average. Its competing phases and elements may have used any of our builds. Put on one zero, their energies agreed within 0.13 meV per atom in nine of ten, but about one magnetic run in fifty ended in another state."}, "notes": ["A learned potential took the relaxation's first steps, and DFT finished it. No distortion of lower symmetry was looked for, except any that an order of spins or orbitals brings, so the crystal may be unstable against one.", "The hull is built from a list of measured and predicted phases of these elements, in the same method. Most of those were relaxed by a learned potential and then loosely by DFT, which in a few left the potential's cell as it was.", "The energies of the metals with a U, and of O₂, F₂ and Cl₂, each have a shift that is fitted to measured formation enthalpies.", "A label such as La1 counts that element's sites, in the structure's order.", "The formation energy is relative to double hcp La, V's fitted energy and O₂'s fitted energy.", "Our list of phases has no other structure of this formula, so none was compared.", "In our tests on oxides, the gap in r²SCAN with a U missed measured ones by 0.5 eV on average, and was about as often too wide as too narrow.", "r²SCAN+U can choose the wrong magnetic order, or give one to a crystal that really has none."], "caution": "Some of these results are doubtful; see the notes after them.", "values": {"formation_energy_eV_per_atom": -3.454, "energy_above_hull_meV_per_atom": 64, "band_gap_eV": 1.38, "gap_is_direct": true, "least_direct_gap_eV": 1.38, "density_g_per_cm3": 5.85, "volume_Å3_per_atom": 16.01, "magnetic_order": "ferromagnetic", "kind_of_order_is_decided_in_this_method": false, "net_moment_μB_per_formula_unit": 2.0, "dimensions_of_bonding": 3, "is_polar": true, "nearest_neighbours_Å": {"V–O": 1.9, "La–O": 2.34}, "neighbours": {"La1": "7 O (4 at 2.43, 1 at 2.56 and 2 at 2.60 Å)", "La2": "7 O at 2.34 to 2.78 Å", "V": "4 O (1 at 1.90 and 3 at 1.91 Å) [VO₄ tetrahedron, angles 97 to 123°]", "O1 and O3": "1 V at 1.91 Å and 3 La at 2.44 to 2.60 Å", "O2": "1 V at 1.90 Å and 4 La (2 at 2.70 and 2 at 2.78 Å)", "O4": "4 La (1 at 2.34, 1 at 2.39 and 2 at 2.43 Å)"}, "shortest_distances_of_other_pairs_Å": {"La–V": 3.38, "La–La": 3.66}, "lowest_mixture_of_other_formulas": [{"formula": "La2O3", "space_group": "P-3m1", "share_of_atoms": 0.5, "formation_energy_eV_per_atom": -3.771, "structure_is_from": "the Materials Project"}, {"formula": "LaVO3", "space_group": "Pnma", "share_of_atoms": 0.5, "formation_energy_eV_per_atom": -3.264}], "energy_above_that_mixture_meV_per_atom": 64}, "structure": {"cell": {"a": 9.417, "b": 11.841, "c": 5.742}, "sites": [["La", "4a", 0, 0.1051, 0], ["La", "8b", 0.1945, 0.3928, 0.0368], ["V", "4a", 0, 0.3074, 0.5739], ["O", "4a", 0, 0.286, 0.2439], ["O", "4a", 0, 0.453, 0.7151], ["O", "8b", 0.1518, 0.2391, 0.7425], ["O", "8b", 0.1593, 0.012, 0.2712]], "relaxed_in": "r²SCAN+U (U = 1 eV on V)", "before_relaxation": {"source": "a calculated one from the Alexandria database", "space_group": "Cmc2_1", "cell": {"a": 9.467, "b": 11.898, "c": 5.773}, "sites": [["La", "4a", 0, 0.1044, 0], ["La", "8b", 0.1954, 0.3924, 0.0375], ["V", "4a", 0, 0.3079, 0.574], ["O", "4a", 0, 0.2864, 0.2407], ["O", "4a", 0, 0.4536, 0.723], ["O", "8b", 0.153, 0.2378, 0.7466], ["O", "8b", 0.1593, 0.0125, 0.2719]]}}, "notes_on_the_results": {"notes": ["The lowest orders that were compared lie within 1 meV per magnetic atom of each other, so in this method the crystal would order only below about 10 K, if at all, unless other pairs of spins couple more strongly.", "Through its 7 O, La1 shares edges with 8 La and 1 V, and corners with 2 La and 1 V. Through its 7 O, La2 shares a face with 1 La, edges with 5 La and 1 V, and corners with 5 La and 3 V. Through its 4 O, V shares edges with 3 La, and corners with 7 La.", "The magnetic order is undecided, since the lowest states are too close to rank with confidence.", "The gap depends on the order: in r²SCAN+U and on the same k-points, another state, with opposed spins and no net moment, has a gap that is 0.11 eV wider.", "Occupations of the d shells' natural orbitals, out of 1 for each spin, with U = 1 eV on V: V, majority 0.98 × 2, 0.23, 0.22 × 2 and minority 0.19 × 2, 0.18, 0.10, 0.09.", "The electrons with a U may settle in several states, and this is the lowest that a search found in this cell.", "The band gap is direct, at Γ. Both edges of the gap belong to the majority spin."]}, "run_times": {"relaxation_and_ground_state": ["The learned potential PET-OMat, first guess at the structure, which DFT may not use (20 atoms): 10 s on 4 vCPUs (AMD EPYC).", "r²SCAN+U single point, 14 runs: from 10 s (20 atoms, 16 k-points, spin-polarised, light settings) to 2.6 min (40 atoms, 64 k-points, spin-polarised) on 4 vCPUs, summing to 12 min.", "r²SCAN+U single point, 2 runs (40 atoms, 16 k-points, spin-polarised, light settings): 14 to 16 s each on 16 vCPUs (AMD EPYC).", "r²SCAN+U search for the lowest filling of the orbitals, 2 runs (20 atoms, 8 k-points, spin-polarised, light settings): 20 to 28 s each on 4 vCPUs (Intel Xeon).", "r²SCAN+U relaxation (20 atoms, 32 k-points, spin-polarised, 6 steps): 43 s on 4 vCPUs (AMD EPYC 9R45).", "r²SCAN+U single point with band energies (20 atoms, 128 k-points, bands at 55 k-points, spin-polarised): 5 s on one H100 GPU.", "r²SCAN+U single point with band energies (20 atoms, 128 k-points, bands at 4 k-points, spin-polarised): 85 s on 4 vCPUs (Intel Xeon 6975P-C).", "Together these used 70 vCPU-minutes and 5 s of an H100."]}}